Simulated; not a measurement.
{"formula": "Ba2B4Se13", "space_group": "P2_1/c", "property": "point defect", "of": {"defect": "Ba vacancy", "site": ["Ba", "4e", 0.1028, 0.1008, 0.2197]}, "method": {"name": "HSE06 supercell at one k-point, with the atoms held where r²SCAN left them after a search in PBEsol, and corrected for its size", "program": "VASP 6.6.1, with our DFT code for the band gap and the permittivities, and pydefect 0.10.1 for the correction"}, "notes": ["The remaining notes are on the crystal's structure and ground state.", "The gap in r²SCAN is typically 20 to 30% too narrow, by our tests."], "caution": "Some of these results are doubtful; see the notes after them.", "structure": {"cell": {"a": 12.89, "b": 11.791, "c": 13.103, "beta": 103.54}, "sites": [["Ba", "4e", 0.1028, 0.1008, 0.2197], ["Ba", "4e", 0.3624, 0.5909, 0.1081], ["B", "4e", 0.0299, 0.726, 0.0876], ["B", "4e", 0.2167, 0.2204, 0.52], ["B", "4e", 0.2368, 0.7314, 0.2948], ["B", "4e", 0.4842, 0.7269, 0.3993], ["Se", "4e", 0.0395, 0.1501, 0.8381], ["Se", "4e", 0.0864, 0.1153, 0.4878], ["Se", "4e", 0.1026, 0.6823, 0.4905], ["Se", "4e", 0.1323, 0.6254, 0.1951], ["Se", "4e", 0.1655, 0.6734, 0.8915], ["Se", "4e", 0.1849, 0.1131, 0.9844], ["Se", "4e", 0.2821, 0.2061, 0.6777], ["Se", "4e", 0.2976, 0.6422, 0.7144], ["Se", "4e", 0.3107, 0.1433, 0.433], ["Se", "4e", 0.3543, 0.621, 0.3706], ["Se", "4e", 0.419, 0.1545, 0.1857], ["Se", "4e", 0.4415, 0.6087, 0.8637], ["Se", "4e", 0.4552, 0.2255, 0.9426]], "relaxed_in": "r²SCAN", "starting_structure": "a measured one from the Crystallography Open Database"}, "values": {"host_band_gap_eV": 2.25, "stable_charges": null, "transition_levels": [{"charges": "0/-2", "above_valence_band_eV": null, "below_conduction_band_eV": null}]}, "ground_state": {"method": "r²SCAN", "program": "our DFT code", "energy_above_hull_meV_per_atom": 0, "magnetic_order": "none"}, "notes_on_the_results": {"notes": ["Charges from +2 to −2 were calculated, in a supercell of 76 atoms whose images lie 11.8 Å apart. There, at one mean-value k-point, away from Γ, VASP relaxed 15 defect structures with PBEsol, and then, with r²SCAN, the best at each charge that the defect held. A relaxation stops, often at its first step in the second functional, once it is predicted to gain under 4 meV more in the first or 8 meV in the second, and that gain is counted. One that runs out of steps may have up to 50 meV left. The size correction (after Kumagai and Oba) uses a static permittivity of 8.4 to 11.1 by axis. Of two sites it is on the one that is lowest at a charge of 0, by 0.12 eV in PBEsol. Its other charges were started only there, and on another site its levels may differ.", "VASP then ran HSE06 on two of the defect's structures and on the perfect cell, with the atoms held. Those are the states that were stable in r²SCAN or might become so, and the hybrid hasn't tested any other charge. The valence-band top is the perfect cell's highest level, moved by r²SCAN's step from its k-point to the true top, and the gap of 2.2 eV is HSE06's by our DFT code.", "As the Fermi level rises through the gap, the defect's charge seems to go from 0 to −2. (0/−2) isn't settled: at a charge of −1, its hole might trap itself in so polar a crystal, and no distortion that would trap it was calculated. The charge of 0 may not be stable at all, since the state at a charge of −1 may lie lower. No positive state was found to be stable in the gap.", "Counting from the valence-band top, the study from r²SCAN's energies, in the same gap, has (0/−2) unsettled at 0.32 eV. Not all of that study's levels are settled.", "At a charge of 0, its 10 nearest Se (at first 3.38 to 3.91 Å away) move by up to 0.1 Å outwards and 0.1 Å inwards, and its 3 nearest B (at first 3.67 to 4.11 Å away) move about 0.05 Å inwards. At a charge of −2, its 10 nearest Se (at first 3.38 to 3.91 Å away) move by up to 0.2 Å outwards and 0.1 Å inwards, and its 3 nearest B (at first 3.67 to 4.11 Å away) move by under 0.05 Å on average.", "At a charge of 0 a carrier has a wide orbital, which in so small a cell gains up to 0.07 eV too much by exchange with itself, so it may be bound that much less.", "These further numbers aren't settled. By HSE06's own states, at 0 and −2, (0/−2) lies 0.45 eV above the valence-band top. The energy of so spread a hole depends on the cell. At its one k-point, the perfect crystal's highest filled level lies 0.05 eV below the valence-band top, and the hole gains up to 0.07 eV by exchange with itself.", "The study in r²SCAN has these doubts, which the hybrid hasn't tested. Two or more of the vacancy's holes can bond the anions around it in many ways, and the search began from few of those. In our tests on cations' vacancies a wider one lowered some states by over 1 eV, and changed the stable charges of 25 of 38, mostly by adding a positive one low in the gap. So at the charges that hold that many holes the energy may be too high, and a stable charge or a level may be missing or wrong.", "In r²SCAN another spin lay about as low at a charge of 0. The hybrid wasn't run with that spin, so such a charge may be more stable than it seems here."], "on_the_method": {"known_error": "This sort of defect wasn't checked systematically, but donors' levels deeper than 0.1 eV were 0.3 eV from measured ones on average, and anion vacancies' 0.5 eV."}}, "run_times": {"this_property": ["Our DFT code, r²SCAN single point (76 atoms, 6 k-points): 21 s on 16 vCPUs (AMD EPYC).", "Our DFT code, HSE06 single point with band energies (76 atoms, 2 k-points, bands at 1 k-point): 45 min on 32 vCPUs (AMD EPYC).", "Our DFT code, r²SCAN single point with band energies (76 atoms, 12 k-points, bands at 4 k-points): 39 s on 16 vCPUs (AMD EPYC).", "Our DFT code, r²SCAN DFPT Γ-point phonons, permittivity and Born charges with their ground state (76 atoms, 8 k-points, further k-points of its own for the field's response): 32 min on 16 vCPUs (AMD EPYC).", "pydefect, finite-size charge corrections, 15 runs: 2 to 3 s each on 4 vCPUs (Intel Xeon), summing to 32 s.", "Its runs, timed or not, include those on the perfect crystal, and the semilocal search for the defect's structures."]}}